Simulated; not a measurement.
{"formula": "Sr2Ir2In3Sn", "space_group": "Cm", "property": "electric field gradients and quadrupole couplings", "method": {"name": "r²SCAN", "program": "dft", "known_error": "These runs use's own PAW data, which differ from the ground state's."}, "notes": ["The gradients are for atoms at rest. Vzz is the tensor's principal value of largest size. A coupling is the size of eQVzz/h, for the isotope's tabulated quadrupole moment Q (Stone, IAEA, INDC(NDS)-0833, 2021). A site's number counts its element's sites in the structure's order.", "Spin–orbit coupling is left out, which can move the gradients at and beside Ir, In and Sn. In our tests it moved some heavy elements' by next to nothing, and Bi's in Bi₂Se₃ by over half."], "caution": "Some of these results are doubtful; see the notes after them.", "structure": {"cell": {"a": 11.176, "b": 4.417, "c": 7.883, "beta": 90.48}, "sites": [["Sr", "2a", 0, 0, 0], ["Sr", "2a", 0.1194, 0, 0.5013], ["Ir", "2a", 0.2758, 0, 0.9915], ["Ir", "2a", 0.8404, 0, 0.5041], ["In", "2a", 0.3999, 0, 0.3008], ["In", "2a", 0.4061, 0, 0.6927], ["In", "2a", 0.7177, 0, 0.197], ["Sn", "2a", 0.7188, 0, 0.8039]], "relaxed_in": "r²SCAN", "starting_structure": "a calculated one from the Open Quantum Materials Database"}, "values": {"sites": {"Sr1": {"Vzz_1e21_V_per_m2": -7.42, "asymmetry": 0.93, "isotope": "87Sr", "quadrupole_coupling_size_MHz": 54.7, "highest_NQR_line_MHz": 8.45}, "Sr2": {"Vzz_1e21_V_per_m2": -7.02, "asymmetry": 0.95, "isotope": "87Sr", "quadrupole_coupling_size_MHz": 51.8, "highest_NQR_line_MHz": 7.97}, "Ir1": {"Vzz_1e21_V_per_m2": 14.8, "asymmetry": 0.36, "Vzz_axis": "at 82° to its shortest bond (to Sn)", "isotope": "191Ir", "quadrupole_coupling_size_MHz": 292, "highest_NQR_line_MHz": 149}, "Ir2": {"Vzz_1e21_V_per_m2": 12.1, "asymmetry": 0.06, "Vzz_axis": "along a", "isotope": "191Ir", "quadrupole_coupling_size_MHz": 239, "highest_NQR_line_MHz": 120}, "In1": {"Vzz_1e21_V_per_m2": 12.4, "asymmetry": 0.26, "isotope": "115In", "quadrupole_coupling_size_MHz": 232, "highest_NQR_line_MHz": 38.5}, "In2": {"Vzz_1e21_V_per_m2": 12.3, "asymmetry": 0.06, "isotope": "115In", "quadrupole_coupling_size_MHz": 230, "highest_NQR_line_MHz": 38.4}, "In3": {"Vzz_1e21_V_per_m2": 11.4, "asymmetry": 0.08, "isotope": "115In", "quadrupole_coupling_size_MHz": 212, "highest_NQR_line_MHz": 35.4}, "Sn": {"Vzz_1e21_V_per_m2": 14.0, "asymmetry": 0.23}}}, "ground_state": {"method": "r²SCAN", "program": "dft", "energy_above_hull_meV_per_atom": 0, "magnetic_order": "none"}, "notes_on_the_results": {"notes": ["By Löwdin's projections in the DFT code, Ir1's d orbitals hold 8.25 electrons, and dxy + dx²−y² − (dxz + dyz)/2 − dz² is −0.11, with z along the axis of Vzz; Ir2's d orbitals hold 8.27 electrons, and dxy + dx²−y² − (dxz + dyz)/2 − dz² is −0.10, with z along the axis of Vzz. These counts move charge from anions to cations, so they compare only between sites with like neighbours, and to about 0.03 electron. A positive imbalance makes Vzz more positive, but uneven p orbitals, which aren't counted, often outweigh it.", "The gradient at Ir1 and Ir2 is less sure than the known error says.", "At Sr1, Sr2, In1, In2, In3 and Sn, a coarser mesh of k-points may change the gradient by up to a quarter, or by 0.04 × 10²¹ V/m² where it is small.", "Where the asymmetry is near 1, Vzz's sign and axis say little."]}, "run_times": {"this_property": ["r²SCAN single point with electric field gradients (8 atoms, 2,160 k-points): 31 s on 16 vCPUs (Intel Xeon).", "r²SCAN single point with electric field gradients on a coarser k-mesh as a check (8 atoms, 960 k-points): 88 s on 4 vCPUs (Intel Xeon).", "r²SCAN single point (8 atoms, 540 k-points): 34 s on 16 vCPUs (AMD EPYC).", "Together these used 23 vCPU-minutes."]}}